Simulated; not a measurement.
{"material": "amorphous Al₂O₃ on GaP", "family": "amorphous insulators on silicon, germanium and other cubic channels", "design": {"channel": "GaP", "host": "Al", "guest": null, "share": 0.5, "nitrogen": 0}, "what": "one periodic stack of amorphous Al₂O₃ and GaP(001), with two interfaces", "formula": "Al58Ga48O99P40", "method": "A stack is periodic, with two abrupt interfaces on GaP(001), and has no native oxide, interlayer, hydrogen or fixed charge. Both of the channel's faces end in Ga. The insulator has just enough extra anions to take the electrons of the faces' cut bonds. The insulator was melted and quenched between the faces by the learned potential PET-MAD, with every mass set to 25 u, under restraints that keep the channel whole, its back bonds free of anions, the anions apart and the film unpolarised. Then r²SCAN relaxed it for up to about eight steps at one k-point, with the channel's inner planes held, and lined up the two sides by the potentials at their atoms. The insulator's edges are medians over 6 cells of the glass alone, which PET-MAD quenched and r²SCAN relaxed. They are from PBE0 with 1/ε∞ of exact exchange, in one snapshot of PET-MAD's zero-point and 300 K vibrations. The channel's edges are HSE06's at r²SCAN's lattice, with the valence edge raised as spin–orbit coupling raises r²SCAN's. The code is our DFT code, but for the channel's lattice and spin–orbit shift and the glass's ε∞, which are VASP's.", "check_against_measurements": {"summary": "This method failed its check, against internal photoemission from one group on 12 channels and photoemission from seven groups on silicon. Between channels, a change in the insulator's conduction edge over the channel's valence edge was 0.68 eV off (root mean square), where 0.5 was allowed and predicting no change gives 0.70. A change of insulator was 0.69 eV off for electrons, against 0.64, and 0.87 for holes, against 0.92. Without silica, both were about twice as far off as predicting no change. Against internal photoemission, the conduction edges of insulators other than silica lay 0.5 eV too low on silicon, on average, and 0.5 eV too high on germanium. Barriers for holes were 0.7 eV too high on average, and Al₂O₃'s and HfO₂'s on silicon 0.9 to 2.3 eV too high. Nine of the alloy channels weren't compared, SiGe among them. The channel's gap, which the barrier for electrons subtracts, is unchecked, as are the density, the permittivity and the bonds.", "properties": {}}, "caveats": ["The potential feels no long-range field, and it sets where the ions near the interface end up, and so the interface's dipole. Melting eight pairs again in r²SCAN moved their mean barriers by up to 0.7 eV, and the standard errors leave that out.", "A stack has a gap if r²SCAN gives it over 0.3 eV at its one k-point. The others are averaged in, and the mean is unsound if they are the majority.", "By our own rule, a cell is partly crystallised if its cations' strongest Bragg peak is over half a perfect crystal's. Glassy ones have 0.15 to 0.4 of it, and some lie between.", "The hybrid's gaps of these glasses can miss those of real films by about 2 eV either way. Silica's is 9.9 eV against a measured 8.9 (Afanas'ev and Stesmans, 2000)."], "against_photoemission": "In this design's mean, the insulator's conduction edge over the channel's valence edge is within 0.1 eV of one group's measured value, and the barrier for holes is 1.12 eV above what follows from that group's gap of the insulator.", "this_stack": {"electron_barrier_ev": 1.848, "hole_barrier_ev": 3.165, "r2scan_gap_at_one_k_point_ev": 2.119}, "mean_of_all_stacks": {"electron_barrier_ev": 1.898, "hole_barrier_ev": 3.115, "percent_with_a_gap": 100.0}, "partly_crystallised": false, "strongest_bragg_peak_of_the_cations": 0.16, "mean_atom_of_the_channel_faces": {"bonds_to_insulator_anions": 2.188, "bonds_to_insulator_cations": 0.438, "bonds_along_the_face": 0.0, "share_with_under_four_bonds": 0.0}, "largest_force_left_ev_angstrom": 0.101, "quench_ps": 13.8, "structure_from_learned_potential": {"lattice_angstrom": [[10.9, 0.0, 0.0], [0.0, 10.9, 0.0], [0.0, 0.0, 31.085]], "sites_fractional": [["Ga", 0.004, 0.0094, 0.4241], ["Ga", 0.2764, 0.2823, 0.4311], ["Ga", 0.9956, 0.4795, 0.4499], ["Ga", 0.2987, 0.7949, 0.4512], ["Ga", 0.5087, 0.0076, 0.4291], ["Ga", 0.723, 0.2416, 0.4385], ["Ga", 0.4815, 0.5083, 0.4335], ["Ga", 0.8057, 0.7884, 0.436], ["P", 0.1205, 0.3804, 0.3945], ["P", 0.3801, 0.1347, 0.3909], ["P", 0.1468, 0.8834, 0.3926], ["P", 0.3678, 0.6465, 0.3957], ["P", 0.6254, 0.387, 0.3955], ["P", 0.8687, 0.1412, 0.3929], ["P", 0.6384, 0.872, 0.3942], ["P", 0.8942, 0.6265, 0.3975], ["Ga", 0.004, 0.2556, 0.3494], ["Ga", 0.2551, 0.0071, 0.348], ["Ga", 0.0124, 0.7552, 0.3518], ["Ga", 0.2474, 0.5081, 0.3518], ["Ga", 0.508, 0.2583, 0.3491], ["Ga", 0.7519, 0.0038, 0.3495], ["Ga", 0.5042, 0.7514, 0.3506], ["Ga", 0.7599, 0.5103, 0.3525], ["P", 0.125, 0.125, 0.3068], ["P", 0.375, 0.375, 0.3068], ["P", 0.125, 0.625, 0.3068], ["P", 0.375, 0.875, 0.3068], ["P", 0.625, 0.125, 0.3068], ["P", 0.875, 0.375, 0.3068], ["P", 0.625, 0.625, 0.3068], ["P", 0.875, 0.875, 0.3068], ["Ga", 0.0, 0.0, 0.263], ["Ga", 0.25, 0.25, 0.263], ["Ga", 0.0, 0.5, 0.263], ["Ga", 0.25, 0.75, 0.263], ["Ga", 0.5, 0.0, 0.263], ["Ga", 0.75, 0.25, 0.263], ["Ga", 0.5, 0.5, 0.263], ["Ga", 0.75, 0.75, 0.263], ["P", 0.125, 0.375, 0.2192], ["P", 0.375, 0.125, 0.2192], ["P", 0.125, 0.875, 0.2192], ["P", 0.375, 0.625, 0.2192], ["P", 0.625, 0.375, 0.2192], ["P", 0.875, 0.125, 0.2192], ["P", 0.625, 0.875, 0.2192], ["P", 0.875, 0.625, 0.2192], ["Ga", 0.0, 0.25, 0.1753], ["Ga", 0.25, 0.0, 0.1753], ["Ga", 0.0, 0.75, 0.1753], ["Ga", 0.25, 0.5, 0.1753], ["Ga", 0.5, 0.25, 0.1753], ["Ga", 0.75, 0.0, 0.1753], ["Ga", 0.5, 0.75, 0.1753], ["Ga", 0.75, 0.5, 0.1753], ["P", 0.125, 0.125, 0.1315], ["P", 0.375, 0.375, 0.1315], ["P", 0.125, 0.625, 0.1315], ["P", 0.375, 0.875, 0.1315], ["P", 0.625, 0.125, 0.1315], ["P", 0.875, 0.375, 0.1315], ["P", 0.625, 0.625, 0.1315], ["P", 0.875, 0.875, 0.1315], ["Ga", 0.0071, 0.995, 0.0854], ["Ga", 0.2559, 0.2422, 0.0868], ["Ga", 0.9999, 0.5005, 0.0874], ["Ga", 0.2472, 0.7475, 0.0859], ["Ga", 0.4993, 0.0008, 0.0877], ["Ga", 0.7547, 0.2428, 0.086], ["Ga", 0.5001, 0.5009, 0.0881], ["Ga", 0.7515, 0.7455, 0.0875], ["P", 0.1331, 0.3765, 0.0467], ["P", 0.3737, 0.1105, 0.0391], ["P", 0.1206, 0.8625, 0.0389], ["P", 0.3767, 0.6217, 0.042], ["P", 0.6167, 0.3669, 0.0446], ["P", 0.8868, 0.1206, 0.0385], ["P", 0.6201, 0.8693, 0.0465], ["P", 0.8733, 0.6206, 0.0417], ["Ga", 0.0122, 0.269, 0.9988], ["Ga", 0.2666, 0.9591, 0.9934], ["Ga", 0.9783, 0.7509, 0.9913], ["Ga", 0.2654, 0.4819, 1.0], ["Ga", 0.4776, 0.2605, 0.9993], ["Ga", 0.7673, 0.968, 0.0049], ["Ga", 0.493, 0.7529, 0.9987], ["Ga", 0.7558, 0.4756, 0.0039], ["O", 0.801, 0.9568, 0.7384], ["Al", 0.0664, 0.9875, 0.7527], ["O", 0.7763, 0.4826, 0.7963], ["O", 0.2069, 0.4132, 0.774], ["Al", 0.1337, 0.7136, 0.7555], ["O", 0.2488, 0.783, 0.7928], ["O", 0.8275, 0.7936, 0.8141], ["O", 0.606, 0.9225, 0.6465], ["O", 0.1626, 0.39, 0.6981], ["Al", 0.7592, 0.2593, 0.6909], ["O", 0.4991, 0.1564, 0.6247], ["O", 0.7184, 0.4667, 0.9417], ["O", 0.5767, 0.244, 0.9483], ["O", 0.3178, 0.2227, 0.9033], ["Al", 0.6404, 0.468, 0.8259], ["O", 0.8303, 0.829, 0.9767], ["O", 0.4615, 0.0311, 0.9173], ["Al", 0.7015, 0.8162, 0.9354], ["O", 0.6232, 0.1085, 0.4561], ["O", 0.1504, 0.8007, 0.4833], ["O", 0.3803, 0.3972, 0.4608], ["O", 0.0984, 0.1635, 0.8711], ["Al", 0.8618, 0.9871, 0.6864], ["Al", 0.534, 0.9952, 0.7978], ["O", 0.224, 0.5184, 0.944], ["O", 0.1526, 0.6349, 0.8599], ["O", 0.9251, 0.89, 0.4591], ["O", 0.3223, 0.3241, 0.625], ["O", 0.5407, 0.8217, 0.5361], ["Al", 0.046, 0.3289, 0.8787], ["Al", 0.9097, 0.4287, 0.6199], ["O", 0.0995, 0.1854, 0.5573], ["Al", 0.164, 0.0481, 0.6782], ["O", 0.3785, 0.2208, 0.7647], ["O", 0.6735, 0.4651, 0.7139], ["O", 0.0717, 0.6233, 0.7028], ["Al", 0.8829, 0.3483, 0.7886], ["Al", 0.2004, 0.6882, 0.6668], ["Al", 0.6118, 0.0767, 0.6561], ["O", 0.1893, 0.0215, 0.9482], ["O", 0.6576, 0.5947, 0.5477], ["O", 0.4366, 0.5948, 0.5788], ["O", 0.2709, 0.4727, 0.5527], ["O", 0.843, 0.8388, 0.6636], ["O", 0.4616, 0.4812, 0.9082], ["Al", 0.7082, 0.5898, 0.4948], ["O", 0.2824, 0.768, 0.6208], ["Al", 0.8491, 0.3728, 0.518], ["O", 0.4772, 0.1159, 0.8336], ["Al", 0.373, 0.0916, 0.8747], ["Al", 0.6026, 0.095, 0.9253], ["O", 0.6441, 0.1053, 0.7824], ["O", 0.7947, 0.784, 0.8902], ["O", 0.89, 0.2732, 0.8996], ["Al", 0.2745, 0.3224, 0.7326], ["Al", 0.709, 0.8387, 0.5354], ["O", 0.3633, 0.3607, 0.974], ["Al", 0.1391, 0.8282, 0.6003], ["O", 0.0475, 0.7115, 0.9417], ["O", 0.1728, 0.0008, 0.6257], ["Al", 0.8674, 0.4064, 0.9296], ["O", 0.8347, 0.6801, 0.7255], ["O", 0.4197, 0.9708, 0.7576], ["Al", 0.5036, 0.6463, 0.8981], ["Al", 0.7983, 0.5297, 0.7421], ["O", 0.7726, 0.1089, 0.6633], ["Al", 0.7035, 0.8015, 0.6369], ["Al", 0.7696, 0.6113, 0.5895], ["O", 0.403, 0.9297, 0.4701], ["Al", 0.4942, 0.6587, 0.5302], ["Al", 0.3228, 0.8452, 0.7477], ["O", 0.8283, 0.232, 0.7401], ["O", 0.077, 0.5893, 0.7825], ["O", 0.5548, 0.5869, 0.4787], ["Al", 0.457, 0.294, 0.658], ["Al", 0.3164, 0.3688, 0.5135], ["O", 0.144, 0.6897, 0.5636], ["O", 0.6832, 0.9821, 0.9525], ["O", 0.5726, 0.8191, 0.8933], ["O", 0.6783, 0.1231, 0.8773], ["O", 0.5905, 0.6899, 0.9544], ["Al", 0.9416, 0.6988, 0.6732], ["O", 0.7802, 0.3704, 0.6494], ["Al", 0.085, 0.4818, 0.737], ["Al", 0.5145, 0.2901, 0.745], ["O", 0.3834, 0.8517, 0.9674], ["O", 0.3442, 0.6901, 0.5029], ["Al", 0.834, 0.1513, 0.8706], ["Al", 0.8566, 0.8123, 0.7596], ["O", 0.5907, 0.854, 0.808], ["Al", 0.1421, 0.4889, 0.823], ["Al", 0.0825, 0.2082, 0.5039], ["Al", 0.6535, 0.4858, 0.659], ["O", 0.1775, 0.0539, 0.791], ["O", 0.3095, 0.9403, 0.8669], ["O", 0.8194, 0.4872, 0.4785], ["O", 0.3296, 0.0393, 0.5567], ["Al", 0.4147, 0.8735, 0.908], ["O", 0.0661, 0.063, 0.4781], ["O", 0.5365, 0.4126, 0.6291], ["O", 0.909, 0.0129, 0.8682], ["O", 0.6385, 0.354, 0.8665], ["O", 0.2732, 0.7203, 0.7167], ["O", 0.2303, 0.2519, 0.4878], ["O", 0.2458, 0.1671, 0.7042], ["Al", 0.4112, 0.4306, 0.5892], ["O", 0.8876, 0.3771, 0.9848], ["O", 0.0765, 0.8728, 0.8495], ["O", 0.6685, 0.6361, 0.6379], ["O", 0.766, 0.982, 0.525], ["O", 0.753, 0.7433, 0.4904], ["O", 0.5419, 0.0775, 0.5372], ["O", 0.7458, 0.2527, 0.502], ["O", 0.2158, 0.9501, 0.7213], ["O", 0.9573, 0.0508, 0.7896], ["Al", 0.8065, 0.0993, 0.7732], ["Al", 0.2771, 0.6266, 0.5894], ["O", 0.1984, 0.4044, 0.8709], ["Al", 0.592, 0.3866, 0.9188], ["O", 0.9302, 0.4345, 0.7394], ["O", 0.0444, 0.3574, 0.6216], ["O", 0.0851, 0.9245, 0.5553], ["Al", 0.1822, 0.3965, 0.6428], ["O", 0.8945, 0.5904, 0.631], ["O", 0.4334, 0.3067, 0.549], ["O", 0.0945, 0.2723, 0.9473], ["Al", 0.1064, 0.5901, 0.9127], ["Al", 0.0625, 0.0386, 0.8365], ["Al", 0.4418, 0.9495, 0.5259], ["O", 0.5898, 0.2163, 0.6958], ["O", 0.418, 0.369, 0.707], ["O", 0.8417, 0.4524, 0.5676], ["O", 0.2329, 0.5498, 0.6369], ["O", 0.7677, 0.7786, 0.5835], ["O", 0.0191, 0.8309, 0.7516], ["O", 0.9799, 0.3249, 0.489], ["Al", 0.6205, 0.2146, 0.8296], ["Al", 0.6751, 0.7733, 0.8457], ["O", 0.3627, 0.7254, 0.8876], ["O", 0.0663, 0.7759, 0.6469], ["O", 0.0076, 0.3768, 0.8243], ["Al", 0.0444, 0.912, 0.5003], ["Al", 0.2983, 0.0858, 0.7539], ["Al", 0.1699, 0.0568, 0.5736], ["Al", 0.1811, 0.6579, 0.5106], ["Al", 0.9156, 0.8512, 0.8601], ["Al", 0.1746, 0.1563, 0.9222], ["O", 0.6076, 0.6137, 0.8509], ["O", 0.0117, 0.0402, 0.6987], ["O", 0.576, 0.3471, 0.7924], ["O", 0.8077, 0.2218, 0.8189], ["Al", 0.6803, 0.1042, 0.5102], ["O", 0.9884, 0.4792, 0.9048], ["Al", 0.2265, 0.787, 0.8512], ["Al", 0.4408, 0.1581, 0.5715], ["Al", 0.3102, 0.3962, 0.9153], ["O", 0.1154, 0.5459, 0.4807]]}, "structure_after_r2scan": {"lattice_angstrom": [[10.9, 0.0, 0.0], [0.0, 10.9, 0.0], [0.0, 0.0, 31.085]], "sites_fractional": [["Ga", 0.0004, 0.0066, 0.4267], ["Ga", 0.2733, 0.2785, 0.4326], ["Ga", 0.9918, 0.4756, 0.4519], ["Ga", 0.2921, 0.7921, 0.4517], ["Ga", 0.5048, 0.0036, 0.4307], ["Ga", 0.7204, 0.2349, 0.4401], ["Ga", 0.4788, 0.5037, 0.4347], ["Ga", 0.8005, 0.7846, 0.4386], ["P", 0.1173, 0.3778, 0.3959], ["P", 0.378, 0.1324, 0.3919], ["P", 0.144, 0.8823, 0.3938], ["P", 0.3657, 0.6434, 0.3966], ["P", 0.624, 0.3828, 0.3968], ["P", 0.8672, 0.138, 0.3939], ["P", 0.6357, 0.8692, 0.3953], ["P", 0.8907, 0.6241, 0.399], ["Ga", 0.0023, 0.2534, 0.3498], ["Ga", 0.2531, 0.005, 0.3483], ["Ga", 0.0092, 0.7526, 0.3525], ["Ga", 0.2457, 0.5058, 0.3523], ["Ga", 0.5061, 0.2562, 0.3496], ["Ga", 0.7497, 0.0011, 0.35], ["Ga", 0.5023, 0.7492, 0.3509], ["Ga", 0.7578, 0.5079, 0.3528], ["P", 0.125, 0.125, 0.3068], ["P", 0.375, 0.375, 0.3068], ["P", 0.125, 0.625, 0.3068], ["P", 0.375, 0.875, 0.3068], ["P", 0.625, 0.125, 0.3068], ["P", 0.875, 0.375, 0.3068], ["P", 0.625, 0.625, 0.3068], ["P", 0.875, 0.875, 0.3068], ["Ga", 0.0, 0.0, 0.263], ["Ga", 0.25, 0.25, 0.263], ["Ga", 0.0, 0.5, 0.263], ["Ga", 0.25, 0.75, 0.263], ["Ga", 0.5, 0.0, 0.263], ["Ga", 0.75, 0.25, 0.263], ["Ga", 0.5, 0.5, 0.263], ["Ga", 0.75, 0.75, 0.263], ["P", 0.125, 0.375, 0.2192], ["P", 0.375, 0.125, 0.2192], ["P", 0.125, 0.875, 0.2192], ["P", 0.375, 0.625, 0.2192], ["P", 0.625, 0.375, 0.2192], ["P", 0.875, 0.125, 0.2192], ["P", 0.625, 0.875, 0.2192], ["P", 0.875, 0.625, 0.2192], ["Ga", 0.0, 0.25, 0.1753], ["Ga", 0.25, 0.0, 0.1753], ["Ga", 0.0, 0.75, 0.1753], ["Ga", 0.25, 0.5, 0.1753], ["Ga", 0.5, 0.25, 0.1753], ["Ga", 0.75, 0.0, 0.1753], ["Ga", 0.5, 0.75, 0.1753], ["Ga", 0.75, 0.5, 0.1753], ["P", 0.125, 0.125, 0.1315], ["P", 0.375, 0.375, 0.1315], ["P", 0.125, 0.625, 0.1315], ["P", 0.375, 0.875, 0.1315], ["P", 0.625, 0.125, 0.1315], ["P", 0.875, 0.375, 0.1315], ["P", 0.625, 0.625, 0.1315], ["P", 0.875, 0.875, 0.1315], ["Ga", 0.0046, 0.997, 0.0853], ["Ga", 0.253, 0.2424, 0.0865], ["Ga", 0.9979, 0.5011, 0.0876], ["Ga", 0.2477, 0.7461, 0.087], ["Ga", 0.4976, 0.0037, 0.0893], ["Ga", 0.7514, 0.2477, 0.0847], ["Ga", 0.4995, 0.4981, 0.0886], ["Ga", 0.7532, 0.7457, 0.0883], ["P", 0.1272, 0.3751, 0.0465], ["P", 0.3697, 0.1055, 0.0402], ["P", 0.1204, 0.8592, 0.0413], ["P", 0.3725, 0.6162, 0.0437], ["P", 0.6147, 0.3729, 0.0428], ["P", 0.8818, 0.1227, 0.0384], ["P", 0.6204, 0.8739, 0.0503], ["P", 0.8712, 0.6196, 0.043], ["Ga", 0.9966, 0.2776, 0.9988], ["Ga", 0.2686, 0.946, 0.9957], ["Ga", 0.9827, 0.747, 0.9942], ["Ga", 0.2616, 0.4772, 0.0003], ["Ga", 0.4739, 0.2553, 0.0016], ["Ga", 0.767, 0.9653, 0.0058], ["Ga", 0.5002, 0.747, 0.0056], ["Ga", 0.7267, 0.5116, 0.9992], ["O", 0.7841, 0.9336, 0.7414], ["Al", 0.0496, 0.9654, 0.7561], ["O", 0.7652, 0.4581, 0.7981], ["O", 0.189, 0.3855, 0.7762], ["Al", 0.1167, 0.69, 0.7573], ["O", 0.2292, 0.7608, 0.7952], ["O", 0.8049, 0.7723, 0.8172], ["O", 0.5917, 0.9045, 0.6502], ["O", 0.1531, 0.3732, 0.699], ["Al", 0.7478, 0.2375, 0.693], ["O", 0.4899, 0.1421, 0.6259], ["O", 0.6966, 0.4552, 0.9389], ["O", 0.5633, 0.2241, 0.9493], ["O", 0.3033, 0.1982, 0.9077], ["Al", 0.626, 0.4401, 0.8245], ["O", 0.8431, 0.8349, 0.978], ["O", 0.4539, 0.9983, 0.9181], ["Al", 0.7045, 0.7909, 0.9439], ["O", 0.6225, 0.1006, 0.4576], ["O", 0.1464, 0.7994, 0.4854], ["O", 0.3769, 0.3933, 0.4623], ["O", 0.0796, 0.1414, 0.875], ["Al", 0.845, 0.9654, 0.6895], ["Al", 0.513, 0.974, 0.8043], ["O", 0.2113, 0.5015, 0.9446], ["O", 0.1315, 0.6122, 0.861], ["O", 0.9203, 0.8864, 0.4612], ["O", 0.3115, 0.309, 0.6261], ["O", 0.5364, 0.8133, 0.5382], ["Al", 0.0292, 0.3088, 0.883], ["Al", 0.8958, 0.412, 0.6225], ["O", 0.1018, 0.1753, 0.5603], ["Al", 0.1469, 0.027, 0.6813], ["O", 0.3646, 0.1958, 0.7665], ["O", 0.6588, 0.4513, 0.7166], ["O", 0.0578, 0.6037, 0.7048], ["Al", 0.8694, 0.3232, 0.7906], ["Al", 0.1871, 0.6698, 0.6688], ["Al", 0.5986, 0.0594, 0.6578], ["O", 0.1778, 0.0055, 0.9532], ["O", 0.6492, 0.5841, 0.549], ["O", 0.4289, 0.5843, 0.5807], ["O", 0.264, 0.4614, 0.555], ["O", 0.8279, 0.8178, 0.667], ["O", 0.4418, 0.4584, 0.9063], ["Al", 0.7032, 0.5835, 0.4964], ["O", 0.2707, 0.7522, 0.6245], ["Al", 0.8447, 0.3652, 0.5198], ["O", 0.4568, 0.0989, 0.8374], ["Al", 0.3569, 0.0658, 0.8792], ["Al", 0.5894, 0.0718, 0.9279], ["O", 0.6285, 0.0755, 0.7873], ["O", 0.7787, 0.7626, 0.8941], ["O", 0.8709, 0.2545, 0.904], ["Al", 0.2586, 0.2984, 0.7343], ["Al", 0.7045, 0.8304, 0.5384], ["O", 0.3566, 0.3514, 0.9756], ["Al", 0.1293, 0.815, 0.6032], ["O", 0.0422, 0.6955, 0.9443], ["O", 0.1629, 0.9842, 0.6285], ["Al", 0.8468, 0.3934, 0.9312], ["O", 0.823, 0.6584, 0.7287], ["O", 0.4031, 0.945, 0.7629], ["Al", 0.4702, 0.6125, 0.8876], ["Al", 0.7873, 0.5073, 0.7441], ["O", 0.7601, 0.0885, 0.6654], ["Al", 0.6887, 0.7838, 0.6393], ["Al", 0.7577, 0.5966, 0.5917], ["O", 0.3995, 0.9239, 0.4714], ["Al", 0.4878, 0.6504, 0.532], ["Al", 0.3052, 0.8227, 0.7506], ["O", 0.8112, 0.2081, 0.7431], ["O", 0.0623, 0.5644, 0.7839], ["O", 0.5503, 0.5842, 0.4797], ["Al", 0.4445, 0.2784, 0.659], ["Al", 0.3136, 0.3622, 0.5148], ["O", 0.1382, 0.6809, 0.5649], ["O", 0.6693, 0.9578, 0.9553], ["O", 0.5525, 0.7508, 0.9076], ["O", 0.6624, 0.1026, 0.8799], ["O", 0.6405, 0.6727, 0.98], ["Al", 0.9286, 0.681, 0.6754], ["O", 0.7676, 0.3521, 0.6526], ["Al", 0.0716, 0.4587, 0.7383], ["Al", 0.4985, 0.2638, 0.7458], ["O", 0.3798, 0.8273, 0.9707], ["O", 0.3394, 0.6863, 0.505], ["Al", 0.8177, 0.1331, 0.8737], ["Al", 0.8414, 0.7898, 0.7626], ["O", 0.5611, 0.8404, 0.8257], ["Al", 0.1227, 0.4636, 0.8251], ["Al", 0.0814, 0.2028, 0.5072], ["Al", 0.6419, 0.4703, 0.6617], ["O", 0.16, 0.0322, 0.7945], ["O", 0.2885, 0.9174, 0.8722], ["O", 0.8168, 0.4818, 0.481], ["O", 0.3242, 0.0254, 0.5593], ["Al", 0.4015, 0.8414, 0.911], ["O", 0.0601, 0.0584, 0.4813], ["O", 0.5242, 0.3989, 0.632], ["O", 0.8903, 0.9929, 0.8718], ["O", 0.6193, 0.3316, 0.8666], ["O", 0.2592, 0.6987, 0.7193], ["O", 0.2277, 0.2455, 0.4893], ["O", 0.224, 0.146, 0.7083], ["Al", 0.4026, 0.4197, 0.5912], ["O", 0.87, 0.3843, 0.9866], ["O", 0.0559, 0.8515, 0.8519], ["O", 0.6553, 0.6195, 0.6397], ["O", 0.7607, 0.9746, 0.529], ["O", 0.751, 0.7368, 0.4934], ["O", 0.5351, 0.0692, 0.5378], ["O", 0.7435, 0.244, 0.5037], ["O", 0.2005, 0.9291, 0.7246], ["O", 0.9397, 0.0275, 0.7928], ["Al", 0.7894, 0.0758, 0.7765], ["Al", 0.2684, 0.6141, 0.5911], ["O", 0.1821, 0.3811, 0.873], ["Al", 0.5743, 0.3655, 0.9186], ["O", 0.9174, 0.4093, 0.741], ["O", 0.0307, 0.3411, 0.624], ["O", 0.0756, 0.914, 0.5582], ["Al", 0.1707, 0.38, 0.6436], ["O", 0.8806, 0.5727, 0.6341], ["O", 0.4287, 0.2979, 0.5508], ["O", 0.0823, 0.2626, 0.9474], ["Al", 0.0902, 0.5713, 0.9144], ["Al", 0.0447, 0.0178, 0.8397], ["Al", 0.4367, 0.9392, 0.5273], ["O", 0.5779, 0.1953, 0.6978], ["O", 0.4027, 0.3448, 0.7089], ["O", 0.8294, 0.4391, 0.5704], ["O", 0.221, 0.5336, 0.638], ["O", 0.7576, 0.7649, 0.5865], ["O", 0.003, 0.8087, 0.7553], ["O", 0.9799, 0.3208, 0.4932], ["Al", 0.6034, 0.1905, 0.832], ["Al", 0.6613, 0.7439, 0.8514], ["O", 0.3392, 0.7032, 0.8844], ["O", 0.0534, 0.7592, 0.6492], ["O", 0.9903, 0.3525, 0.8277], ["Al", 0.0375, 0.907, 0.5027], ["Al", 0.2812, 0.0625, 0.7575], ["Al", 0.1648, 0.0432, 0.5765], ["Al", 0.1769, 0.6559, 0.5115], ["Al", 0.8961, 0.8329, 0.8627], ["Al", 0.1576, 0.1368, 0.9256], ["O", 0.5857, 0.5878, 0.846], ["O", 0.9952, 0.0163, 0.702], ["O", 0.5639, 0.3193, 0.7923], ["O", 0.7921, 0.1998, 0.8217], ["Al", 0.6763, 0.0961, 0.512], ["O", 0.9711, 0.4619, 0.9067], ["Al", 0.2036, 0.7659, 0.8529], ["Al", 0.4337, 0.1479, 0.5722], ["Al", 0.2912, 0.3726, 0.9174], ["O", 0.113, 0.5435, 0.4814]]}, "definitions": "The barrier for holes is the channel's valence edge less the insulator's, and that for electrons is the insulator's conduction edge less the channel's. By our own rule, the glass's valence edge passes over one filled level for every 20 anions, which in oxides usually puts it 0.2 to 0.7 eV under the highest, and with nitrogen can put it further. Its conduction edge passes over up to as many empty levels that are spread over fewer than ten atoms.", "run_times": ["r²SCAN and HSE06 on the channel's crystal in our DFT code (8 atoms): 15 s on 16 vCPUs (AMD EPYC).", "melt, quench and vibrations of the glass with PET-MAD, 6 runs (125 atoms): 1,840 to 2,189 s each on 4 vCPUs (Intel Xeon).", "r²SCAN relaxation of the glass in our DFT code, 6 runs (125 atoms): 111 to 282 s each on 16 vCPUs (AMD EPYC, Intel Xeon).", "levels of the glass in our DFT code, once with HSE06 and twice with dielectric-dependent PBE0, 6 runs (125 atoms): 141 to 354 s each on 16 vCPUs (AMD EPYC, Intel Xeon).", "melt and quench of the insulator on the channel with PET-MAD, 10 runs (245 atoms): 577 to 1,323 s each on 16 vCPUs (AMD EPYC, Intel Xeon).", "r²SCAN relaxation of the stack in our DFT code, 10 runs (245 atoms): 90 to 177 s each on 16 vCPUs (AMD EPYC)."]}